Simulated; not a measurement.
{"formula": "Sc5ZrAu4", "space_group": "P4/mmm", "property": "orbital make-up of the electronic states", "method": {"name": "r²SCAN, with Löwdin's projections of the states", "program": "our DFT code", "known_error": "In our tests on 61 crystals, our DFT code and VASP agreed within 0.05 eV on a centre and 1 point on a share nine times in ten, but another choice of orbitals often changes a share by 10 to 60% of itself, and typically moves a centre by 0.1 eV, or by 0.3 for an early metal's d and 0.7 for a metal's p."}, "notes": ["Our DFT code projects the states on free atoms' orbitals, made orthogonal by Löwdin's method, and our own script averages over energy, so counts and shares are approximate.", "A shell's centre is the mean energy of the middle 80% of its filled states, over all its element's atoms, and its marks are the means around their 10% and 90% points. Its count includes its share of the bonds, so a formally empty shell has one too.", "Energies are from the Fermi level, and states are counted down to −12 eV, or −17 for Sc 3d and Zr 4d. A shell may have gaps between its marks, so its centre is a mean and needn't be a level. Weight in a distant band can pull a mark far out, and the centre too.", "Densities of states are of both spins, and are converged to about 5%, except beside narrow peaks and in dips. Those at the Fermi level are averaged over about 0.1 eV, so beside a steep edge they take in its tail.", "The rest of the states lies in shells that aren't named, such as most elements' outer s, or in no orbital, as between the atoms. Most metals' empty p shells aren't projected on, so their neighbours' counts and shares take in part of that weight.", "The d shell of Sc is wide enough to take in part of the neighbours' states, so its weight in the filled states and at the Fermi level can be too high.", "These states are calculated without spin–orbit coupling, which would split Au 5d."], "values": {"filled_shells": {"Sc 3d": {"electrons_per_atom": 1.8, "centre_eV": -2.07, "lower_mark_eV": -5.7, "upper_mark_eV": -0.2}, "Zr 4d": {"electrons_per_atom": 3.3, "centre_eV": -0.94, "lower_mark_eV": -2.1, "upper_mark_eV": -0.2}, "Au 5d": {"electrons_per_atom": 9.6, "centre_eV": -5.21, "lower_mark_eV": -6.0, "upper_mark_eV": -4.1}}, "states_at_the_fermi_level_per_eV_per_atom": 0.75, "mean_states_per_eV_per_atom_in_ranges_from_the_fermi_level": {"−1.5 to 0 eV": 0.73, "−0.3 to 0 eV": 0.79, "0 to 0.3 eV": 0.8, "0 to 1.5 eV": 1.08}, "shares_at_the_fermi_level_percent": {"Sc 3d": 52, "Zr 4d": 17, "Au 5d": 4, "the rest": 27}, "states_at_the_fermi_level_per_eV_per_atom_of_its_element": {"Sc 3d": 0.77, "Zr 4d": 1.26, "Au 5d": 0.084}}, "structure": {"cell": {"a": 3.345, "c": 18.11}, "sites": [["Sc", "1a", 0, 0, 0], ["Sc", "2g", 0, 0, 0.19], ["Sc", "2g", 0, 0, 0.3801], ["Zr", "1d", 0.5, 0.5, 0.5], ["Au", "2h", 0.5, 0.5, 0.0949], ["Au", "2h", 0.5, 0.5, 0.2862]], "relaxed_in": "r²SCAN", "starting_structure": "a calculated one from the Alexandria database"}, "ground_state": {"method": "r²SCAN", "program": "our DFT code", "energy_above_hull_meV_per_atom": 60, "magnetic_order": "none"}, "notes_on_the_results": {"notes": ["Within 1.5 eV of the Fermi level the density of states, per eV and atom and averaged over about 0.1 eV, is highest (1.56) at +0.70 eV. Within 1.5 eV of the Fermi level it is lowest (0.48) at the lower end of that range."]}, "run_times": {"this_property": ["Our DFT code, r²SCAN single point with density of states (10 atoms, 363 k-points, 1,600-point k-mesh for the density of states): 21 s on 16 vCPUs (AMD EPYC)."]}}